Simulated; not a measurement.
{"formula": "Na5Nd4Si4O16F", "space_group": "I-4", "property": "point defect", "of": {"defect": "N on O's site", "site": ["O", "8g", 0.0464, 0.184, 0.2231]}, "method": {"name": "r²SCAN supercell at one k-point, searched from several starting structures in PBEsol, corrected for its size, and set against HSE06's band edges", "program": "VASP 6.6.1, with our DFT code for the band edges and the permittivity, and pydefect 0.10.1 for the correction", "known_error": "Twenty-four acceptors' levels were 0.26 eV from measured ones on average, and mostly too deep; formation energies were 0.5 eV off for Schottky and Frenkel pairs, nearly all in halides, and a like calculation of neutral oxygen vacancies was 0.8 eV off."}, "notes": ["Each charge's spin was chosen at a k-point that splits degenerate levels, and in PBEsol unless another came close there, so a higher one may be the true one. Only the nearest neighbours are listed, so longer bonds may be left out.", "The remaining notes are on the crystal's structure and ground state.", "Nd is calculated as trivalent, with its 4f electrons held in the core, so their moment and levels are left out. Its PAW file is pslibrary's, regenerated with an added f projector that was set by agreement with VASP.", "The gap in r²SCAN is usually too narrow, but the 4f levels that are left out, above all Pr's and Tb's, can really lie inside a wide gap, and make the real one narrower still."], "caution": "Some of these results are doubtful; see the notes after them.", "values": {"stable_charges": null, "transition_levels": null, "formation_energy_with_fermi_level_at_valence_band_top_eV": null, "formation_energy_with_fermi_level_in_mid_gap_eV": null}, "structure": {"cell": {"a": 11.922, "c": 5.483}, "sites": [["Na", "2a", 0, 0, 0], ["Na", "8g", 0.0887, 0.3944, 0.4849], ["Nd", "8g", 0.1171, 0.8159, 0.4788], ["Si", "8g", 0.1016, 0.2476, 0.9905], ["O", "8g", 0.0362, 0.2155, 0.7396], ["O", "8g", 0.0464, 0.184, 0.2231], ["O", "8g", 0.106, 0.3835, 0.0293], ["O", "8g", 0.2021, 0.7697, 0.0532], ["F", "2b", 0, 0, 0.5]], "relaxed_in": "r²SCAN", "starting_structure": "a calculated one from the Materials Project"}, "ground_state": {"method": "r²SCAN", "program": "our DFT code", "energy_above_hull_meV_per_atom": 0, "magnetic_order_without_4f_moments": "none"}, "notes_on_the_results": {"notes": ["Charges from +1 to −1 were calculated, in a supercell of 90 atoms whose images lie 11.8 Å apart. There, at one mean-value k-point, away from Γ, VASP relaxed twelve defect structures with PBEsol, and then, with r²SCAN, the best at each charge that the defect held. A relaxation stops, often at its first step in the second functional, once it is predicted to gain under 4 meV more in the first or 8 meV in the second, and that gain is counted. One that runs out of steps may have up to 50 meV left. The size correction (after Kumagai and Oba) uses a static permittivity of 10.3 to 16.3 by axis. Of three sites it is on the one that is lowest at a charge of −1, by 0.07 and 0.09 eV in PBEsol. Its other charges were started only there, and on another site its levels may differ. Of the four sites that O has, only three were calculated.", "The band edges are HSE06's, by our DFT code, 6.3 eV apart. Aligned by the mean electrostatic potential, HSE06's valence-band top lies 0.79 eV below r²SCAN's, and its conduction-band bottom 0.16 eV above r²SCAN's, whose gap is 5.38 eV with the supercell's settings. The 4f electrons of Nd are held in the core, so any band edge, level or trapping that they would bring is left out. Unless it is said below, a deep level stays put while those edges move, so its depth changes by that edge's shift.", "The defect's levels aren't settled, since at a charge of +1 a run didn't finish or didn't settle.", "The study goes on without counting those runs of the defect, so none of the numbers below is settled. As the Fermi level rises through the gap, the defect's charge goes from +1 to 0, then −1. (+1/0) lies 1.45 eV above the valence-band top and 4.88 eV below the conduction-band bottom. (0/−1) lies 2.61 eV above the valence-band top and 3.71 eV below the conduction-band bottom. A missing state could only deepen the acceptor level.", "At a charge of −1, it has 1 Si at 1.65 Å, 2 Nd at 2.30 to 2.37 Å and 1 Na at 2.49 Å, where O had 1 Si at 1.62 Å, 2 Nd at 2.40 to 2.45 Å and 1 Na at 2.57 Å. At a charge of 0, with one unpaired electron and 76% of the atoms' spin on one N, it has 1 Si at 1.70 Å and 2 Nd at 2.46 to 2.50 Å, where O had 1 Si at 1.62 Å and 2 Nd at 2.40 to 2.45 Å. At a charge of +1, with two unpaired electrons and 71% of the atoms' spin on one N, it has 1 Si at 1.75 Å and 1 Nd at 2.56 Å, where O had 1 Si at 1.62 Å and 2 Nd at 2.40 to 2.45 Å (of which 1 Nd is now 2.70 Å away).", "Formation energy, not settled: 1.67 eV with the Fermi level in mid-gap (0.77 eV at the valence-band top and −1.49 eV at the conduction-band bottom), under the conditions of growth that favour the defect most, with chemical potentials, counted from the elements at 0 K, of −1.03 eV for N and −4.25 eV for O, in equilibrium with N₂ gas at 1000 K and 1 bar, solid NaF from the Materials Project, solid Nd₂O₃ from the Materials Project and solid NaSiON (structure by analogy). Where the energy is below zero, the defect would form until it had moved the Fermi level.", "At a charge of 0 the defect can capture an electron from the conduction-band bottom, which frees 3.71 eV. Its luminescence isn't settled, since its levels aren't, so these numbers are only for information. The atoms then move, by 3.2 amu^½ Å in mass-weighted distance, and give 1.46 eV to phonons, so the emission peaks at 2.25 eV. Of that relaxation, 0.49 eV is the correction for the cell's size, mostly for the ions' polarisation beyond it. The motion and its forces are only those within the cell. By the forces that set off that motion, the phonons' mean energy is 61 meV, and so the Huang–Rhys factor is 24. That makes the band 0.70 eV wide at half its height in the cold, and 0.77 eV at 300 K. The two states' parabolas cross 0.87 eV up, which is the classical barrier to capture without light. Any error in HSE06's gap passes into these energies.", "At a charge of +1 at least one starting structure didn't settle, or rearranged the whole cell, and is left out."]}, "run_times": {"this_property": ["Our DFT code, r²SCAN single point (30 atoms, 24 k-points): 17 s on 4 vCPUs (AMD EPYC).", "Our DFT code, HSE06 single point with band energies (30 atoms, 24 k-points, bands at 1 k-point): 2.0 min on 16 vCPUs (AMD EPYC).", "Our DFT code, r²SCAN single point with band energies (30 atoms, 81 k-points, bands at 4 k-points): 13 s on 16 vCPUs (AMD EPYC).", "Our DFT code, r²SCAN DFPT Γ-point phonons, permittivity and Born charges with their ground state (30 atoms, 24 k-points): 16 min on 16 vCPUs (AMD EPYC).", "pydefect, finite-size charge corrections, 12 runs: 2 to 3 s each on 4 vCPUs (AMD EPYC), summing to 26 s.", "Its runs, timed or not, include those on the perfect crystal, and any on an element, but not those behind its hull of competing phases."]}}